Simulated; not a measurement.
{"material": "monolayer h-BN on TaS₂", "family": "monolayer boron nitride on conductors", "design": {"channel": "h-BN", "contact": "TaS2", "face": null}, "system": "monolayer h-BN on TaS₂", "channel": "h-BN", "contact": "TaS₂", "contact_structure": "2H", "contact_face": "(0001)", "method": "One unstrained sheet on a slab of the contact, relaxed in r²SCAN+rVV10 by our DFT code, with 0.1 eV of Gaussian smearing, from a structure that the learned potential PET-MAD had chosen and relaxed. The free sheet's HSE06 band edges, with spin–orbit shifts from r²SCAN in VASP, are placed by the electrostatic potential at the sheet's innermost atoms. The values are the cells' weighted mean.", "check_against_measurements": {"summary": "Against published spectra on nine clean conductors (graphite, and faces of Cu, Ni, Pt, Ir, Rh and Ru, such as those of Fernandez et al.), the hole barriers were all too low, by 0.49 eV on average. The change from one contact to another was 0.40 eV off (root mean square), against 0.93 for predicting no change, or 0.39 against 0.52 without Ni. Rh counts at the upper of its two bands, and Ru at an upper band that was read by eye from a figure of Brugger et al. (2008). With the value that they state, the change is 1.14 eV off, against 1.44. A tenth measured contact gave no result. The other properties, the metallic compounds and the layered conductors but graphite weren't compared. These figures are from single relaxations, with no second start close to the contact.", "properties": {"hole barrier": {"bar": "missed, with an error in a change of 1.14 eV if Ru counts at its source's own value, against a bar of 0.40 and 1.44 for predicting no change, though the least resolved change rests on the 0.40 eV that its upper band gives", "least_change_taken_as_resolved": "0.4 eV"}}}, "known_limit": "A grown sheet's large moiré, with its tightly and loosely bound regions, isn't represented. Free h-BN's calculated conduction edge lies at Γ and near the vacuum level, so it is probably a diffuse state outside the sheet, which a contact would move. It was shifted rigidly all the same. The barrier to the sheet's own band at K is about 0.5 eV higher.", "limits": "This is an ideal, clean and static contact to an undoped sheet, unlike a metal that is evaporated straight onto one. The free sheet's edges are moved rigidly, which leaves out the contact's screening of the gap and the mixing of their states. Barriers read from transistors can be far lower. Only pure Fe, Co and Ni have spin, and no charge density wave is looked for, though a contact's free top layer can relax into one. The sheet can shift one thin slab's work function by up to about 0.3 eV.", "definitions": "The electron barrier is the sheet's conduction edge less the Fermi level, and the hole barrier the Fermi level less its valence edge. The spacing is between the two facing planes of atoms. The work of separation parts the two without letting either relax.", "free_sheet": {"structure": "honeycomb", "lattice_A": [2.499, 2.499], "ionisation_energy_eV": 6.576, "electron_affinity_eV": 0.955}, "values": {"electron_barrier_eV": 4.925, "hole_barrier_eV": 0.695, "work_function_of_slab_underside_eV": 6.131, "vacuum_level_change_on_adding_sheet_eV": -0.202, "rigid_work_of_separation_J_per_m2": 0.278, "spacing_between_outer_planes_A": 3.35}, "cells": [{"contact_thickness": "2 layers", "contact_strains": [0.0028, 0.0028], "area_A2": 86.56, "weight": 1, "values": {"electron_barrier_eV": 4.925, "hole_barrier_eV": 0.695, "work_function_of_slab_underside_eV": 6.131, "vacuum_level_change_on_adding_sheet_eV": -0.202, "rigid_work_of_separation_J_per_m2": 0.278, "spacing_between_outer_planes_A": 3.35}, "largest_force_eV_per_A": 0.014, "structure_from_learned_potential": {"cell_A": [[9.998, 0.0, 0.0], [-4.999, 8.658, 0.0], [0.0, 0.0, 26.67]], "symbols": ["B", "N", "B", "N", "B", "N", "B", "N", "B", "N", "B", "N", "B", "N", "B", "N", "B", "N", "B", "N", "B", "N", "B", "N", "B", "N", "B", "N", "B", "N", "B", "N", "S", "S", "S", "S", "S", "S", "S", "S", "S", "Ta", "Ta", "Ta", "Ta", "Ta", "Ta", "Ta", "Ta", "Ta", "S", "S", "S", "S", "S", "S", "S", "S", "S", "S", "S", "S", "S", "S", "S", "S", "S", "S", "Ta", "Ta", "Ta", "Ta", "Ta", "Ta", "Ta", "Ta", "Ta", "S", "S", "S", "S", "S", "S", "S", "S", "S"], "positions_A": [[3.625, 5.614, 19.553], [3.626, 7.058, 19.584], [2.376, 7.78, 19.576], [2.376, 9.222, 19.621], [1.127, 9.943, 19.582], [1.127, 11.386, 19.599], [-0.124, 12.107, 19.559], [-0.124, 13.551, 19.559], [6.126, 5.614, 19.557], [6.124, 7.058, 19.579], [4.875, 7.781, 19.59], [4.875, 9.223, 19.652], [3.626, 9.944, 19.642], [3.626, 11.386, 19.67], [2.377, 12.107, 19.611], [2.376, 13.55, 19.596], [8.625, 5.614, 19.579], [8.624, 7.057, 19.563], [7.374, 7.78, 19.565], [7.373, 9.223, 19.599], [6.124, 9.944, 19.626], [6.124, 11.386, 19.653], [4.875, 12.107, 19.641], [4.875, 13.55, 19.618], [11.123, 5.613, 19.575], [11.124, 7.057, 19.568], [9.874, 7.779, 19.549], [9.874, 9.222, 19.566], [8.623, 9.943, 19.567], [8.623, 11.386, 19.582], [7.373, 12.107, 19.591], [7.374, 13.55, 19.584], [6.562, 0.07, 16.32], [4.898, 2.957, 16.316], [3.235, 0.07, 16.319], [3.231, 5.844, 16.315], [1.567, 2.958, 16.323], [-0.1, 0.07, 16.323], [-0.101, 5.847, 16.32], [8.23, 2.958, 16.325], [6.565, 5.845, 16.316], [4.898, 1.031, 14.761], [3.23, 3.917, 14.762], [1.565, 1.031, 14.767], [1.564, 6.804, 14.761], [-0.102, 3.918, 14.767], [8.23, 1.032, 14.767], [-1.767, 6.804, 14.761], [6.564, 3.917, 14.763], [4.898, 6.805, 14.762], [6.564, 0.069, 13.216], [4.896, 2.955, 13.214], [3.229, 0.069, 13.215], [3.23, 5.84, 13.214], [1.562, 2.953, 13.218], [-0.103, 0.07, 13.218], [-0.103, 5.838, 13.216], [8.23, 2.953, 13.219], [6.562, 5.84, 13.214], [0.0, 7.696, 10.105], [3.333, 1.924, 10.105], [-3.333, 7.696, 10.105], [1.666, 4.81, 10.105], [0.0, 1.924, 10.105], [3.333, 7.696, 10.105], [-1.666, 4.81, 10.105], [6.665, 1.924, 10.105], [4.999, 4.81, 10.105], [4.999, 0.962, 8.56], [3.333, 3.848, 8.56], [1.666, 0.962, 8.56], [1.666, 6.734, 8.56], [0.0, 3.848, 8.56], [8.331, 0.962, 8.56], [-1.666, 6.734, 8.56], [6.665, 3.848, 8.56], [4.999, 6.734, 8.56], [0.0, 7.696, 7.0], [3.333, 1.924, 7.0], [-3.333, 7.696, 7.0], [1.666, 4.81, 7.0], [0.0, 1.924, 7.0], [3.333, 7.696, 7.0], [-1.666, 4.81, 7.0], [6.665, 1.924, 7.0], [4.999, 4.81, 7.0]]}, "structure_after_dft": {"cell_A": [[9.998, 0.0, 0.0], [-4.999, 8.658, 0.0], [0.0, 0.0, 26.67]], "symbols": ["B", "N", "B", "N", "B", "N", "B", "N", "B", "N", "B", "N", "B", "N", "B", "N", "B", "N", "B", "N", "B", "N", "B", "N", "B", "N", "B", "N", "B", "N", "B", "N", "S", "S", "S", "S", "S", "S", "S", "S", "S", "Ta", "Ta", "Ta", "Ta", "Ta", "Ta", "Ta", "Ta", "Ta", "S", "S", "S", "S", "S", "S", "S", "S", "S", "S", "S", "S", "S", "S", "S", "S", "S", "S", "Ta", "Ta", "Ta", "Ta", "Ta", "Ta", "Ta", "Ta", "Ta", "S", "S", "S", "S", "S", "S", "S", "S", "S"], "positions_A": [[3.626, 5.614, 19.575], [3.627, 7.058, 19.587], [2.377, 7.78, 19.584], [2.378, 9.222, 19.618], [1.128, 9.943, 19.59], [1.128, 11.386, 19.605], [-0.122, 12.108, 19.581], [-0.122, 13.551, 19.572], [6.126, 5.614, 19.581], [6.126, 7.058, 19.582], [4.876, 7.78, 19.605], [4.876, 9.222, 19.654], [3.627, 9.944, 19.654], [3.627, 11.386, 19.676], [2.378, 12.108, 19.63], [2.377, 13.55, 19.606], [8.626, 5.614, 19.592], [8.625, 7.057, 19.556], [7.376, 7.779, 19.572], [7.375, 9.222, 19.592], [6.126, 9.944, 19.637], [6.126, 11.386, 19.656], [4.876, 12.108, 19.656], [4.876, 13.55, 19.621], [11.124, 5.614, 19.586], [11.125, 7.057, 19.561], [9.875, 7.779, 19.551], [9.875, 9.222, 19.555], [8.625, 9.943, 19.572], [8.625, 11.386, 19.583], [7.375, 12.108, 19.607], [7.375, 13.55, 19.589], [6.676, -0.018, 16.216], [5.014, 2.877, 16.275], [3.353, -0.016, 16.215], [3.352, 5.756, 16.273], [1.713, 2.89, 16.256], [0.016, -0.049, 16.257], [0.017, 5.765, 16.216], [8.318, 2.889, 16.261], [6.677, 5.757, 16.275], [5.017, 1.014, 14.694], [3.39, 3.857, 14.693], [1.61, 0.99, 14.699], [1.737, 6.689, 14.694], [0.012, 3.752, 14.7], [8.417, 0.992, 14.699], [-1.706, 6.686, 14.695], [6.642, 3.857, 14.695], [5.016, 6.674, 14.693], [6.68, -0.014, 13.181], [5.015, 2.877, 13.119], [3.349, -0.014, 13.183], [3.351, 5.757, 13.119], [1.708, 2.889, 13.145], [0.014, -0.044, 13.144], [0.016, 5.76, 13.181], [8.321, 2.888, 13.142], [6.678, 5.756, 13.119], [0.0, 7.696, 10.158], [3.333, 1.924, 10.158], [-3.333, 7.696, 10.158], [1.666, 4.81, 10.158], [0.0, 1.924, 10.158], [3.333, 7.696, 10.158], [-1.666, 4.81, 10.158], [6.665, 1.924, 10.158], [4.999, 4.81, 10.158], [4.999, 0.962, 8.612], [3.333, 3.848, 8.612], [1.666, 0.962, 8.612], [1.666, 6.734, 8.612], [0.0, 3.848, 8.612], [8.331, 0.962, 8.612], [-1.666, 6.734, 8.612], [6.665, 3.848, 8.612], [4.999, 6.734, 8.612], [0.0, 7.696, 7.059], [3.333, 1.924, 7.059], [-3.333, 7.696, 7.059], [1.666, 4.81, 7.059], [0.0, 1.924, 7.059], [3.333, 7.696, 7.059], [-1.666, 4.81, 7.059], [6.665, 1.924, 7.059], [4.999, 4.81, 7.059]]}}], "notes_on_the_results": {"notes": ["the contact's top layer has distorted, by up to 0.08 Å, as in a charge density wave that fits this cell or by the sheet's pull, while the slab's bottom was held flat, so the barriers and the step in the vacuum level include any change that this makes in the contact"]}, "run_times": ["starting structure from the learned potential PET-MAD (86 atoms): 30 s on 16 vCPUs (Intel Xeon).", "r²SCAN+rVV10 relaxation in our DFT code (86 atoms): 698 s on 16 vCPUs (AMD EPYC).", "r²SCAN+rVV10 single point in our DFT code (86 atoms): 79 s on 60 vCPUs (AMD EPYC).", "r²SCAN+rVV10 single points on the whole and its two parts in our DFT code (86 atoms): 168 s on 16 vCPUs (AMD EPYC)."]}